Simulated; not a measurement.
{"formula": "MgMn2S4", "space_group": "I4_1/amd", "property": "magnetic ground state among collinear orders", "method": {"name": "r²SCAN", "program": "dft", "known_error": "On insulators without a U in our tests, it told rightly whether a magnet has a net moment or is an antiferromagnet in 124 of 135, missed measured ordered moments by 0.4 μB on average, and gave an order to 9 of 22 that really have none. Its competing phases and elements may have used any of our builds. Put on one zero, their energies agreed within 0.13 meV per atom in nine of ten, but about one magnetic run in fifty ended in another state."}, "notes": ["The moments are spins alone, and a site's is that within a sphere whose radius is about 0.4 of its atom's shortest bond."], "caution": "Some of these results are doubtful; see the notes after them.", "values": {"magnetic_order": "antiferromagnetic", "kind_of_order_is_decided_in_this_method": true, "net_moment_μB_per_formula_unit": 0.0, "site_moments_μB": {"Mn": [3.63, -3.63], "S": [0.03, -0.03]}, "list_of_orders": [{"order": "the ground state's order (spins opposed in all of the Mn–Mn pairs at 3.47 Å, half at 3.77 Å and all at 6.70 Å)", "energy_meV_per_magnetic_atom": -41}, {"order": "spins opposed in half of the Mn–Mn pairs at 3.47 Å, 3/4 at 3.77 Å and half at 6.70 Å", "energy_meV_per_magnetic_atom": -37}, {"order": "spins opposed in none of the Mn–Mn pairs at 3.47 Å, all at 3.77 Å and none at 6.70 Å", "energy_meV_per_magnetic_atom": -32}, {"order": "spins opposed in half of the Mn–Mn pairs at 3.47 Å, half at 3.77 Å and half at 6.70 Å", "energy_meV_per_magnetic_atom": -28}, {"order": "parallel spins", "energy_meV_per_magnetic_atom": 0}]}, "structure": {"origin_choice": 2, "cell": {"a": 6.927, "c": 11.432}, "sites": [["Mg", "4a", 0, 0.75, 0.125], ["Mn", "8d", 0, 0, 0.5], ["S", "16h", 0, 0.0196, 0.2624]], "relaxed_in": "r²SCAN", "starting_structure": "a calculated one from the Materials Project"}, "ground_state": {"method": "r²SCAN", "program": "dft", "energy_above_hull_meV_per_atom": 47}, "notes_on_the_results": {"notes": ["By their coarse meshes of k-points, the list's energies can be several meV off.", "Spins are opposed in all of the Mn–Mn pairs at 3.46 Å and in half at 3.76 Å. The spins form alternating (110) layers, 2.4 Å apart.", "This is the lowest state found from eight collinear starts. The list's distances and energies, per Mn, are from rougher runs with fewer k-points, on the structure relaxed from parallel spins. With the two compared states relaxed and with the full k-points, this state lies 44 meV per Mn below parallel spins. In rougher runs, whose k-points may differ, another magnetic order lies only 3.9 meV per Mn above the one that is given, and has a gap in r²SCAN that is about 0.6 eV wider. The list leaves out further states, from −27 up.", "In its magnetic order, a distortion strains the crystal by up to 0.8% and shifts atoms by up to 0.01 Å, which is averaged out in the structure that is given.", "Calculated moments can open a gap as narrow as this crystal's in one that is really a metal, as r²SCAN's do in TaSe₂, though a real gap may also be wider."]}}